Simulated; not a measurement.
{"formula": "Ba2SnAsP", "space_group": "P2_1/m", "property": "Bader charges", "method": {"name": "r²SCAN+rVV10, with Bader's analysis of the density", "program": "our DFT code", "known_error": "In our tests on over 100 crystals, our DFT code's and VASP's mean charges of an element differed by 0.01 e in the median, and by about 0.3 e at most, in perchlorates, where our DFT code's match a calculation with all the electrons."}, "notes": ["Sites are numbered by element in the order of the structure's list, and are given only where an element's atoms differ by 0.05 e or more.", "A Bader charge is not an oxidation state: in a salt it's usually smaller, and in an alloy it also counts how the atoms share the space.", "Our own script averages the atoms' charges, and gives any maximum of the density on a bond between two like atoms of a non-metal or metalloid to those atoms.", "The values leave out spin–orbit coupling."], "caution": "The crystal's structure or ground state is in some doubt; see the notes after the results.", "structure": {"cell": {"a": 8.172, "b": 4.333, "c": 9.141, "beta": 89.96}, "sites": [["Ba", "2e", 0.2142, 0.25, 0.4702], ["Ba", "2e", 0.2402, 0.25, 0.9947], ["Sn", "2e", 0.5792, 0.25, 0.3086], ["As", "2e", 0.8973, 0.25, 0.2513], ["P", "2e", 0.5718, 0.25, 0.8017]], "relaxed_in": "r²SCAN+rVV10", "starting_structure": "a calculated one from the Alexandria database"}, "values": {"mean_charges_e": {"Ba": 1.29, "Sn": 0.19, "As": -1.47, "P": -1.3}, "charges_of_unlike_sites_e": {"Ba1": 1.26, "Ba2": 1.32}, "mean_basin_volumes_Å3": {"Ba": 29.2, "Sn": 27.5, "As": 41.5, "P": 34.4}}, "ground_state": {"method": "r²SCAN+rVV10", "program": "our DFT code", "energy_above_hull_meV_per_atom": 92, "magnetic_order": "none"}, "notes_on_the_results": {"notes": ["The remaining notes are on the crystal's structure and ground state.", "The crystal's relaxation moved far from the starting structure.", "In r²SCAN+rVV10, a gap as narrow as this crystal's is often half the real one, or less."]}, "run_times": {"this_property": ["Our DFT code, r²SCAN+rVV10 single point with Bader charges (10 atoms, 126 k-points): 12 s on 16 vCPUs (AMD EPYC)."]}}